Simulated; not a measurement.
{"series": "Ions by the loss of X from Zr(NHMe)X3, in the gas", "what_changes": "the ligand X", "about": "These values are gathered from the members' own records, and the series may have further members that aren't given here. A pair of members is compared in the methods that have both. The methods disagree on it if two put it in opposite orders, each by more than any stated margin, and it's otherwise too close to tell if one is within that margin. Signs are counted likewise. A percentage is null where the mean size is within the margin. Agreement between methods doesn't show that they're right.", "quantities": [{"quantity": "the threshold at 0 K of dissociative attachment, with the electron on what is lost, in eV", "methods_and_checks": ["A threshold is the least energy that an electron has to bring for the parts at rest, with no barrier or resonance calculated, and a negative one means that the step gives out energy. Single points in PySCF, in a triple-zeta basis with diffuse functions (quadruple zeta for CCSD(T)), on ωB97X-D3(BJ) structures, with a shared spin–orbit shift and, unless the value is vertical, zero-point energy. A member may never have been made. Each ion has the lowest form that any start reached. Other isomers weren't searched for, and may lie lower. Thresholds of attachment aren't checked against measurements."], "members": [{"member": "e⁻ + ZrCl3(NHMe) → ZrCl2(NHMe) + Cl⁻ (X = Cl)", "ωB97M-V": 1.4, "PBE0-D3(BJ)": 1.43, "r²SCAN-D4": 1.44, "B2GP-PLYP-D3(BJ)": 1.54, "CCSD(T)": 1.47}, {"member": "e⁻ + Zr(NHMe)(NMe2)3 → Zr(NHMe)(NMe2)2 + NMe2⁻ (X = NMe2, dimethylamido)", "ωB97M-V": 3.29, "PBE0-D3(BJ)": 3.2, "r²SCAN-D4": 3.07, "B2GP-PLYP-D3(BJ)": 3.37}, {"member": "e⁻ + Zr(NHMe)(OMe)3 → Zr(NHMe)(OMe)2 + OCH3⁻ (X = OMe, methoxo)", "ωB97M-V": 3.35, "PBE0-D3(BJ)": 3.25, "r²SCAN-D4": 3.2, "B2GP-PLYP-D3(BJ)": 3.41}], "agreement": {"margin": 0.05, "all methods": {"on_each_member's_sign": {"agree": 3, "disagree": 0}, "on_each_pair's_order": {"agree": 2, "disagree": 0, "too_close_to_tell": 1}}, "PBE0-D3(BJ) against ωB97M-V": {"on_each_member's_sign": {"agree": 3, "disagree": 0}, "on_each_pair's_order": {"agree": 2, "disagree": 0, "too_close_to_tell": 1}, "mean_difference": -0.0533, "mean_absolute_difference_as_percent_of_the_mean_size": 2.7, "mean_absolute_difference_in_changes_between_members_as_percent_of_their_mean_size": 6.7}, "r²SCAN-D4 against ωB97M-V": {"on_each_member's_sign": {"agree": 3, "disagree": 0}, "on_each_pair's_order": {"agree": 3, "disagree": 0}, "mean_difference": -0.11, "mean_absolute_difference_as_percent_of_the_mean_size": 5.1, "mean_absolute_difference_in_changes_between_members_as_percent_of_their_mean_size": 13.3}, "B2GP-PLYP-D3(BJ) against ωB97M-V": {"on_each_member's_sign": {"agree": 3, "disagree": 0}, "on_each_pair's_order": {"agree": 2, "disagree": 0, "too_close_to_tell": 1}, "mean_difference": 0.0933, "mean_absolute_difference_as_percent_of_the_mean_size": 3.5, "mean_absolute_difference_in_changes_between_members_as_percent_of_their_mean_size": 4.1}}}, {"quantity": "the threshold at 0 K of dissociative ionisation, in eV", "methods_and_checks": ["A threshold is the least energy that an electron has to bring for the parts at rest, with no barrier or resonance calculated, and a negative one means that the step gives out energy. Single points in PySCF, in a triple-zeta basis with diffuse functions (quadruple zeta for CCSD(T)), on ωB97X-D3(BJ) structures, with a shared spin–orbit shift and, unless the value is vertical, zero-point energy. A member may never have been made. Each ion has the lowest form that any start reached. Other isomers weren't searched for, and may lie lower. The check that follows covers only the members that are marked as within it. On 16 measured thresholds of dissociative ionisation (of halomethanes, three hydrides and three carbonyls), ωB97M-V is off by a mean of 0.25 eV (2.1%), which passes the limit of 3% that was set beforehand, as do its trends."], "members": [{"member": "e⁻ + ZrCl3(NHMe) → ZrCl2(NHMe)⁺ + Cl + 2 e⁻ (X = Cl)", "ωB97M-V": 11.93, "PBE0-D3(BJ)": 11.86, "r²SCAN-D4": 11.9, "B2GP-PLYP-D3(BJ)": 11.93, "CCSD(T)": 11.94}, {"member": "e⁻ + Zr(NHMe)(NMe2)3 → Zr(NHMe)(NMe2)2⁺ + NMe2 + 2 e⁻ (X = NMe2, dimethylamido)", "ωB97M-V": 8.99, "PBE0-D3(BJ)": 8.82, "r²SCAN-D4": 8.7, "B2GP-PLYP-D3(BJ)": 8.99}], "agreement": {"margin": 0.05, "all methods": {"on_each_member's_sign": {"agree": 2, "disagree": 0}, "on_each_pair's_order": {"agree": 1, "disagree": 0}}, "PBE0-D3(BJ) against ωB97M-V": {"on_each_member's_sign": {"agree": 2, "disagree": 0}, "on_each_pair's_order": {"agree": 1, "disagree": 0}, "mean_difference": -0.12, "mean_absolute_difference_as_percent_of_the_mean_size": 1.1, "mean_absolute_difference_in_changes_between_members_as_percent_of_their_mean_size": 3.4}, "r²SCAN-D4 against ωB97M-V": {"on_each_member's_sign": {"agree": 2, "disagree": 0}, "on_each_pair's_order": {"agree": 1, "disagree": 0}, "mean_difference": -0.16, "mean_absolute_difference_as_percent_of_the_mean_size": 1.5, "mean_absolute_difference_in_changes_between_members_as_percent_of_their_mean_size": 8.8}, "B2GP-PLYP-D3(BJ) against ωB97M-V": {"on_each_member's_sign": {"agree": 2, "disagree": 0}, "on_each_pair's_order": {"agree": 1, "disagree": 0}, "mean_difference": 0.0, "mean_absolute_difference_as_percent_of_the_mean_size": 0.0, "mean_absolute_difference_in_changes_between_members_as_percent_of_their_mean_size": 0.0}}}, {"quantity": "the threshold at 0 K of dissociative attachment, with the electron on what remains, in eV", "methods_and_checks": ["A threshold is the least energy that an electron has to bring for the parts at rest, with no barrier or resonance calculated, and a negative one means that the step gives out energy. Single points in PySCF, in a triple-zeta basis with diffuse functions (quadruple zeta for CCSD(T)), on ωB97X-D3(BJ) structures, with a shared spin–orbit shift and, unless the value is vertical, zero-point energy. A member may never have been made. Each ion has the lowest form that any start reached. Other isomers weren't searched for, and may lie lower. Thresholds of attachment aren't checked against measurements."], "members": [{"member": "e⁻ + ZrCl3(NHMe) → ZrCl2(NHMe)⁻ + Cl (X = Cl)", "ωB97M-V": 4.11, "PBE0-D3(BJ)": 4.24, "r²SCAN-D4": 4.35, "B2GP-PLYP-D3(BJ)": 4.19, "CCSD(T)": 4.01}, {"member": "e⁻ + Zr(NHMe)(NMe2)3 → Zr(NHMe)(NMe2)2⁻ (rearranged) + NMe2 (X = NMe2, dimethylamido)", "note": "Zr(NHMe)(NMe2)2⁻ has 1 new Zr–H contact at a bonding distance (2.36 Å). So this value isn't comparable with an intact ion's.", "ωB97M-V": 3.66, "PBE0-D3(BJ)": 3.55, "r²SCAN-D4": 3.44, "B2GP-PLYP-D3(BJ)": 3.67}], "agreement": {"margin": 0.05, "all methods": {"on_each_member's_sign": {"agree": 2, "disagree": 0}, "on_each_pair's_order": {"agree": 1, "disagree": 0}}, "PBE0-D3(BJ) against ωB97M-V": {"on_each_member's_sign": {"agree": 2, "disagree": 0}, "on_each_pair's_order": {"agree": 1, "disagree": 0}, "mean_difference": 0.01, "mean_absolute_difference_as_percent_of_the_mean_size": 3.1, "mean_absolute_difference_in_changes_between_members_as_percent_of_their_mean_size": 53.3}, "r²SCAN-D4 against ωB97M-V": {"on_each_member's_sign": {"agree": 2, "disagree": 0}, "on_each_pair's_order": {"agree": 1, "disagree": 0}, "mean_difference": 0.01, "mean_absolute_difference_as_percent_of_the_mean_size": 5.9, "mean_absolute_difference_in_changes_between_members_as_percent_of_their_mean_size": 102.2}, "B2GP-PLYP-D3(BJ) against ωB97M-V": {"on_each_member's_sign": {"agree": 2, "disagree": 0}, "on_each_pair's_order": {"agree": 1, "disagree": 0}, "mean_difference": 0.045, "mean_absolute_difference_as_percent_of_the_mean_size": 1.2, "mean_absolute_difference_in_changes_between_members_as_percent_of_their_mean_size": 15.6}}}]}